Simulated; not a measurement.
{"formula": "Sr2LaCu6", "space_group": "P6/mmm", "property": "electric field gradients and quadrupole couplings", "method": {"name": "r²SCAN", "program": "dft", "known_error": "In our tests on 74 crystals, 83 quadrupole couplings of various elements lay typically 10% from the measured ones, and within 25% four times in five, though small ones can be far off."}, "notes": ["The gradients are for atoms at rest. Vzz is the tensor's principal value of largest size. A coupling is the size of eQVzz/h, for the isotope's tabulated quadrupole moment Q (Stone, IAEA, INDC(NDS)-0833, 2021)."], "caution": "Some of these results are doubtful; see the notes after them.", "values": {"sites": {"Sr": {"Vzz_1e21_V_per_m2": -1.38, "asymmetry": 0.0, "isotope": "87Sr", "quadrupole_coupling_size_MHz": 10.1, "highest_NQR_line_MHz": 1.69}, "La": {"Vzz_1e21_V_per_m2": -8.23, "asymmetry": 0.0, "isotope": "139La", "quadrupole_coupling_size_MHz": 41.0, "highest_NQR_line_MHz": 8.78}, "Cu": {"Vzz_1e21_V_per_m2": 4.7, "asymmetry": 0.02, "Vzz_axis": "along c", "isotope": "63Cu", "quadrupole_coupling_size_MHz": 25.0, "highest_NQR_line_MHz": 12.5}}}, "structure": {"cell": {"a": 7.381, "c": 4.113}, "sites": [["Sr", "2c", "1/3", "2/3", 0], ["La", "1a", 0, 0, 0], ["Cu", "6k", 0.3305, 0, 0.5]], "relaxed_in": "r²SCAN", "starting_structure": "a guess, made by putting other elements into a known structure and scaling its cell"}, "ground_state": {"method": "r²SCAN", "program": "dft", "energy_above_hull_meV_per_atom": 44, "magnetic_order": "none"}, "notes_on_the_results": {"notes": ["By Löwdin's projections, Cu's d orbitals hold 9.78 electrons, and dxy + dx²−y² − (dxz + dyz)/2 − dz² is 0.00, with z along the axis of Vzz. These counts move charge from anions to cations, so they compare only between sites with like neighbours, and to about 0.03 electron. A positive imbalance makes Vzz more positive, but uneven p orbitals, which aren't counted, often outweigh it.", "At Sr and La, a coarser mesh of k-points may change the gradient by up to a quarter, or by 0.04 × 10²¹ V/m² where it is small."]}, "run_times": {"this_property": ["r²SCAN single point with electric field gradients (9 atoms, 2,420 k-points): 16 s on 16 vCPUs (AMD EPYC).", "r²SCAN single point with electric field gradients (9 atoms, 1,296 k-points): 32 s on 4 vCPUs (AMD EPYC).", "r²SCAN single point (9 atoms, 588 k-points): 25 s on 4 vCPUs (AMD EPYC).", "Together these used 8.1 vCPU-minutes."]}}